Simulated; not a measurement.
{"formula": "CaZrMn4Si4", "space_group": "P4/mmm", "property": "optical response and colour of a metal", "method": {"name": "r²SCAN", "program": "dft", "known_error": "In our tests on 21 metals, its reflectance near 633 nm missed the measured one by 4 percentage points in the median, but by 19 to 28 in copper, TiN and AuAl₂, and in an earlier test by 38 in VN."}, "notes": ["The spectrum is that of independent particles, without local fields or spin–orbit coupling. The free electrons' damping isn't calculated, but taken as 0.1 eV. The transitions between bands are smeared by 0.1 eV, and their lifetimes, which would smooth peaks and dips, are left out.", "A reflectance is a flat surface's at normal incidence, and the colour is that of its mirror reflection in daylight. They and ε are means over polarisations. The film is free-standing and has that mean ε, and the sunlight is AM1.5G. The sphere is far smaller than the wavelength, and a value for a range is a mean over photon energy.", "These are the figures of the magnetic order that is given, and can change much with that order. The plasma energy and colour can be far off if the moments are false.", "The lowest plasmon is taken as the first energy at which ε₁ rises through zero with an ε₂ under 2, or under 5 if that zero is sharp. The strongest peak of energy loss can lie far higher. Over 8 eV ε₁ often grazes zero, so the plasmon can be many eV wide, and another zero could have counted. Its energy hasn't been tested against measurement.", "The remaining notes are on the crystal's structure and ground state.", "r²SCAN can give a metal moments that are too large, or that the real one lacks, and can choose the wrong order."], "structure": {"cell": {"a": 3.817, "c": 10.493}, "sites": [["Ca", "1a", 0, 0, 0], ["Zr", "1d", 0.5, 0.5, 0.5], ["Mn", "4i", 0, 0.5, 0.2565], ["Si", "2g", 0, 0, 0.3884], ["Si", "2h", 0.5, 0.5, 0.1212]], "relaxed_in": "r²SCAN", "starting_structure": "a calculated one, made by putting other elements into a structure from the Materials Project or the Crystallography Open Database and relaxing it with the learned potential PET-OMat"}, "values": {"unscreened_plasma_energy_of_free_electrons_eV": 2.85, "least_unscreened_plasma_energy_over_polarisations_eV": 2.78, "polarisation_of_plasmon_and_onset": "none, as they are those of the mean ε", "lowest_plasmon_eV": 17.77, "interband_onset_eV": null, "reflectance_percent": {"450 nm": 47, "550 nm": 50, "633 nm": 49, "650 nm": 50}, "permittivity_at_633_nm": {"ε1": 4.0, "ε2": 18}, "interband_ε2": {"0.5 eV": 42, "0.75 eV": 29, "1 eV": 31, "1.25 eV": 29, "1.5 eV": 25, "2 eV": 18, "3 eV": 13, "5 eV": 7.9}, "colour_CIELAB": {"L*": 76, "a*": -1, "b*": 3, "C*": 3}, "sunlight_absorbed_by_an_opaque_piece_percent": 47, "daylight_through_a_10_nm_film_percent": 25, "width_of_hyperbolic_range_eV": 0.0, "absorption_of_a_small_sphere_in_water_um2_per_um3": {"400 to 700 nm": 15, "700 to 1350 nm": 4.8}, "mean_interband_ε2_from_800_to_2500_nm": 30}, "ground_state": {"method": "r²SCAN", "program": "dft", "energy_above_hull_meV_per_atom": 44, "magnetic_order": "antiferromagnetic"}, "notes_on_the_results": {"notes": ["The free electrons' plasma energy is 2.85 eV (2.8 across c and 3.0 along c). The mean ε₁ first rises through zero at 0.40 eV, but with an ε₂ of 54 that is too damped to count as a plasmon. The lowest zero that is sharp, or has little loss, is the plasmon at 17.77 eV.", "Up to 8 eV, the mean ε₂ of the transitions between bands has a local peak of 44 at 0.4 eV. It is already over 1 at 0.3 eV, the lowest energy that is looked at, so no onset is given. A clear window, in which it stays under 1 just above the plasmon, is looked for only where the plasmon lies under 5 eV.", "At 633 nm, by axis, ε is 6.2 + 20i across c and −0.55 + 15i along c.", "The absorption of a small sphere of it in water has no strong, clear peak between 0.5 and 5 eV, but rises to 49 μm² per μm³ by 5 eV. The sphere's plasmon needs ε₁ near −3.5 and a small ε₂.", "From 1.34 eV to 2.00 eV, ε₁ is negative for one polarisation and positive for another, and that is the widest of several such stretches. But to count as hyperbolic it has to be larger in size than ε₂ in both, and no such range is 0.05 eV wide. Within that stretch it comes nearest at 1.64 eV, where ε is 6.2 + 22i across c and −5.9 + 21i along c."]}, "run_times": {"this_property": ["r²SCAN single point with independent-particle optics (10 atoms, 588 k-points, 147-point k-mesh for the optics, 127 bands, k·p interpolation between the k-points, spin-polarised): 49 s on 16 vCPUs (AMD EPYC)."]}}